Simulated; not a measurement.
{"formula": "Ca2TaN3", "space_group": "Cmce", "property": "band gap under pressure", "method": {"name": "r²SCAN, from cells of slightly less and more volume with the shape and atoms relaxed, at 0 K", "program": "dft", "known_error": "In our tests of r²SCAN on nine mostly stiff crystals without moments, the gap's dE/d ln V was on average 1.0 eV from the measured one and its dE/dP 7 meV per GPa, though a soft crystal's error per GPa can be many times that."}, "notes": ["The slopes leave out spin–orbit coupling, which can change them.", "The remaining notes are on the crystal's structure and ground state.", "The gap in r²SCAN is typically 20 to 30% too narrow, by our tests."], "caution": "Some of these results are doubtful; see the notes after them.", "values": {"gap_slope_with_pressure_meV_per_GPa": -5.4, "gap_slope_with_log_volume_eV": 0.45, "least_direct_gap_slope_with_log_volume_eV": 0.45, "hydrostatic_bulk_modulus_GPa": 82.3}, "structure": {"cell": {"a": 5.803, "b": 11.084, "c": 11.65}, "sites": [["Ca", "8f", 0, 0.0371, 0.1463], ["Ca", "8f", 0, 0.1274, 0.5794], ["Ta", "8f", 0, 0.2522, 0.3414], ["N", "8e", 0.25, 0.3197, 0.25], ["N", "8f", 0, 0.0793, 0.363], ["N", "8f", 0, 0.1578, 0.9794]], "relaxed_in": "r²SCAN", "starting_structure": "a guess, made by putting other elements into a known structure and scaling its cell"}, "ground_state": {"method": "r²SCAN", "program": "dft", "energy_above_hull_meV_per_atom": 108, "band_gap_eV": 2.41, "band_gap_with_spin_orbit_eV": 2.41, "magnetic_order": "none"}, "notes_on_the_results": {"notes": ["With 2% less and more volume (steps of 0.02 in ln V), and the shape and atoms relaxed, the pressure changes by +1.72 and −1.57 GPa, which is a bulk modulus of 82.3 GPa. Each 1% of volume changes a by 0.52%, b by 0.16% and c by 0.32%.", "The r²SCAN gap changes by −11 meV when squeezed and by +7 meV when stretched, so dE/d ln V is 0.45 eV and dE/dP is −5.4 meV per GPa.", "The gap stays direct, so the least direct gap has nearly the same slope.", "A small strain leads to a lower energy, so the structure may be unstable, and these results are for it with its symmetry kept.", "A slope of under 1 eV in the volume is within the method's error, so even its sign is unsure.", "The remaining notes are on the crystal's structure and ground state.", "The crystal's relaxation moved far from the starting structure.", "The crystal lies 108 meV per atom above another structure of this formula, one built by analogy with a form of Mg₂TaN₃, in space group Cmc2_1."]}, "run_times": {"this_property": ["r²SCAN relaxation in a fixed cell, 6 runs (24 atoms, 120 k-points): from 21 s (3 steps) to 47 s (5 steps) on 16 vCPUs (Intel Xeon), summing to 2.9 min.", "r²SCAN single point with band energies, 3 runs (24 atoms, 24 k-points, bands at 23 k-points): 10 to 17 s each on 16 vCPUs (Intel Xeon), summing to 41 s.", "Together these used 58 vCPU-minutes."]}}